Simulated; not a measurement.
{"formula": "Sn2ICl3", "space_group": "C2/m", "property": "electric field gradients and quadrupole couplings", "method": {"name": "r²SCAN+rVV10", "program": "dft", "known_error": "In our tests on 74 crystals, 83 quadrupole couplings of various elements lay typically 10% from the measured ones, and within 25% four times in five, though small ones can be far off."}, "notes": ["The gradients are for atoms at rest. Vzz is the tensor's principal value of largest size. A coupling is the size of eQVzz/h, for the isotope's tabulated quadrupole moment Q (Stone, IAEA, INDC(NDS)-0833, 2021). A site's number counts its element's sites in the structure's order.", "Spin–orbit coupling is left out, which can move the gradients at and beside Sn and I. In our tests it moved some heavy elements' by next to nothing, and Bi's in Bi₂Se₃ by over half.", "The remaining notes are on the crystal's structure and ground state.", "The gap of a halide in r²SCAN+rVV10 is typically 25 to 35% too narrow, by our tests."], "caution": "The crystal's structure or ground state is in some doubt; see the notes after the results.", "structure": {"cell": {"a": 17.954, "b": 4.23, "c": 11.781, "beta": 117.15}, "sites": [["Sn", "4i", 0.1339, 0, 0.3958], ["Sn", "4i", 0.369, 0, 0.0903], ["I", "4i", 0.0856, 0, 0.7007], ["Cl", "4i", 0.2244, 0, 0.0913], ["Cl", "4i", 0.2818, 0, 0.4104], ["Cl", "4i", 0.4045, 0, 0.7728]], "relaxed_in": "r²SCAN+rVV10", "starting_structure": "a calculated one from the Alexandria database"}, "values": {"sites": {"Sn1": {"Vzz_1e21_V_per_m2": -9.98, "asymmetry": 0.31}, "Sn2": {"Vzz_1e21_V_per_m2": -6.13, "asymmetry": 0.41}, "I": {"Vzz_1e21_V_per_m2": -26.8, "asymmetry": 0.17, "isotope": "127I", "quadrupole_coupling_size_MHz": 445, "highest_NQR_line_MHz": 133}, "Cl1": {"Vzz_1e21_V_per_m2": 8.47, "asymmetry": 0.31, "Vzz_axis": "at 14° to its shortest bond (to Sn)", "isotope": "35Cl", "quadrupole_coupling_size_MHz": 16.7, "highest_NQR_line_MHz": 8.5}, "Cl2": {"Vzz_1e21_V_per_m2": 7.79, "asymmetry": 0.17, "Vzz_axis": "at 13° to its shortest bond (to Sn)", "isotope": "35Cl", "quadrupole_coupling_size_MHz": 15.4, "highest_NQR_line_MHz": 7.74}, "Cl3": {"Vzz_1e21_V_per_m2": -7.98, "asymmetry": 0.66, "Vzz_axis": "at 88° to its shortest bond (to Sn)", "isotope": "35Cl", "quadrupole_coupling_size_MHz": 15.8, "highest_NQR_line_MHz": 8.44}}}, "ground_state": {"method": "r²SCAN+rVV10", "program": "dft", "energy_above_hull_meV_per_atom": 61, "magnetic_order": "none"}, "notes_on_the_results": {"notes": ["By Löwdin's projections, Cl1's p orbital along the axis of Vzz holds 1.69 electrons, and the two across it 1.85 each on average; Cl2's p orbital along the axis of Vzz holds 1.70 electrons, and the two across it 1.86 each on average; Cl3's p orbital along the axis of Vzz holds 1.93 electrons, and the two across it 1.77 each on average. These counts move charge from anions to cations, so they compare only between sites with like neighbours, and to about 0.03 electron. In our tests an imbalance of under 0.2 electron followed the gradient poorly.", "The remaining notes are on the crystal's structure and ground state.", "The crystal's relaxation moved far from the starting structure."]}, "run_times": {"this_property": ["r²SCAN+rVV10 single point with electric field gradients (12 atoms, 108 k-points): 15 s on 16 vCPUs (Intel Xeon).", "r²SCAN+rVV10 single point (12 atoms, 108 k-points): 24 s on 16 vCPUs (Intel Xeon).", "Together these used 10 vCPU-minutes."]}}